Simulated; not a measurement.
{"formula": "CaO", "space_group": "Fm-3m", "property": "barrier to an ion's migration", "of": {"ion": "O", "charge": -2, "mechanism": "vacancy", "path": "the easiest"}, "method": {"name": "HSE06 in a supercell, on paths from nudged elastic bands in the learned potential PET-MAD", "program": "The DFT code, with UPET 0.3.1 and ASE 3.30 for the paths", "known_error": "In our tests on 21 barriers of charged defects in insulators, nearly all of them vacancies, HSE06 missed the measured one by 0.16 eV on average and was too low in 17, where r²SCAN missed by 0.13 eV."}, "notes": ["The barrier is the least energy, above the lowest form of one isolated vacancy, at which the hops that were found join into an endless path. The energy to make the vacancy, its binding to other defects, and zero-point motion are left out.", "The supercell has 54 atoms and repeats every 10.2 Å, with the crystal's lattice held. The vacancy is made by removing O²⁻, against a uniform background charge, so no polaron goes with it. The lattice is r²SCAN's, and HSE06's own could give another barrier. The potential has no notion of charge, so its own energies may be those of another charge.", "The potential's own values come from structures that the learned potential PET-MAD relaxed and DFT didn't. The potential was trained on r²SCAN, and has no notion of charge.", "HSE06 samples the supercell's whole zone with one special k-point.", "Within one search, any second potential only recalculates the energies, with no atom moved, and its figures aren't given here.", "Fixed settings of the search for hops, unless a run says otherwise: BFGS relaxes the defect's forms to 0.015 eV/Å or for 150 steps, whichever comes first. A band starts with 5 to 9 images between its ends, and has springs of 1 eV/Å² and the improved tangent. FIRE moves it to 0.3 eV/Å or for 25 steps, and then, with its top image climbing and looser limits for the others, to 0.04 eV/Å or for 80 steps. A band that passes a resting place is split there. A top image that hasn't settled is then moved on its own, by BFGS. A hop is given up if its ends relax to other places, if over 0.12 eV/Å is left on its top image, or if an atom jumps over 2.2 Å between images. In a larger cell BFGS relaxes each form and saddle to 0.01 eV/Å or for 110 steps, with a saddle kept from moving along its band. Any band still running 120 minutes into the search is stopped, and so is any relaxation at 180 minutes.", "Fixed settings of DFT's correction of a hop: it takes up to 10 quasi-Newton steps, which start from the potential's force constants and move no atom over 0.2 Å. They end once the next is predicted to change the energy by under 0.02 eV, or 0.06 after the last that is allowed, and that change is added. A saddle whose first forces reach 0.15 eV/Å (rms) is also tested by a step off it, if any step is left. HSE06 takes its own such steps after the semilocal functional's, from that one's geometry and force constants wherever it has settled the cell.", "The remaining notes are on the crystal's structure and ground state.", "The gap in r²SCAN is typically 20 to 30% too narrow, by our tests."], "caution": "Some of these results are doubtful; see the notes after them.", "values": {"barrier_eV": 1.91, "path_crosses_the_crystal": "in all three directions", "hops_calculated_in_DFT": [{"between": "two O sites", "length_Å": 3.39, "direction": "along ⟨110⟩", "saddle_above_the_lowest_form_eV": 1.91}], "neighbours_of_the_moving_ion": {"at_the_limiting_saddle": "2 Ca at 2.07 Å, 2 more Ca at 2.68 Å and 4 O at 2.91 to 3.17 Å", "nearest_other_atom_there": "Ca at 3.10 Å", "nearest_Ca_there_had_they_not_moved": "1.71 Å", "nearest_Ca_when_it_is_on_its_lattice_site": "6 at 2.40 Å"}, "by_the_learned_potential_alone": {"barrier_without_size_correction_eV": null, "energies_along_the_limiting_hop_without_size_correction_eV": [0.0, 0.44, 1.48, 2.45, 2.88, 2.52, 1.6, 0.48, 0.0], "limiting_hop_bows_by_Å": 0.3}}, "structure": {"cell": {"a": 4.795}, "sites": [["Ca", "4a", 0, 0, 0], ["O", "4b", 0.5, 0.5, 0.5]], "relaxed_in": "r²SCAN", "starting_structure": "a measured one from the Crystallography Open Database"}, "ground_state": {"method": "r²SCAN", "program": "dft", "energy_above_hull_meV_per_atom": 0, "magnetic_order": "none"}, "notes_on_the_results": {"notes": ["The barrier isn't corrected for the strain between the defect and its periodic copies, which is often worth 0.1 eV. The potential's correction, from a cell of 324 atoms (17.6 Å), wasn't applied, since the potential is too far from HSE06 here. By a sum over point charges, the charge's interaction with its copies makes the barrier too high by about 1.0 eV divided by the static permittivity, which wasn't calculated.", "For comparison, r²SCAN by the DFT code puts the limiting saddle 1.95 eV above the same form of the vacancy, in the same supercell, where HSE06 has 1.91.", "On the vacancy and the saddle as r²SCAN had relaxed them, HSE06 found forces of 0.08 and 0.07 eV/Å (rms), so small that the gain from relaxing was only estimated.", "The potential's own barrier has no value, since the top of a hop that may decide the barrier changes from 2.88 to 1.97 eV between supercells of 54 and 324 atoms. Taken as they stand, its energies give 2.88 eV in this supercell.", "The search follows a limited number of forms and hops, and can miss a lower path. Of 2 candidate hops, 1 was followed to a saddle."]}, "run_times": {"this_property": ["HSE06 single point, 3 runs: from 4 s (2 atoms, 5×5×5 k-mesh) to 22 s (53 atoms, 1 k-point, charged cell) on 16 vCPUs (AMD EPYC), summing to 46 s.", "r²SCAN single point, 7 runs: from 2 s (2 atoms, 5×5×5 k-mesh) to 24 s (53 atoms, 1 k-point, charged cell) on 4 vCPUs, summing to 90 s.", "The learned potential PET-MAD, relaxations and nudged elastic bands for a vacancy's hops (53 atoms, at least 1 path, minima and saddles relaxed again with 323 atoms): 84 s on 16 vCPUs (AMD EPYC).", "The learned potential PET-MAD, finite-difference Hessian to precondition DFT's steps, 2 runs (53 atoms): 44 to 50 s each on 4 vCPUs (AMD EPYC).", "Together these used 47 vCPU-minutes."]}}